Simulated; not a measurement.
{"formula": "Y2Ga2Al", "space_group": "C2/m", "property": "relaxed structure and formation energy", "method": {"name": "r²SCAN", "program": "dft", "known_error": "On alloys and other crystals with few anions or none in our tests, it missed measured formation enthalpies by 0.05 eV per atom and volumes by 1.5% on average. Its competing phases and elements may have used any of our builds. Put on one zero, their energies agreed within 0.13 meV per atom in nine of ten, but about one magnetic run in fifty ended in another state."}, "notes": ["A learned potential took the relaxation's first steps, and DFT finished it. No distortion of lower symmetry was looked for, except any that an order of spins or orbitals brings, so the crystal may be unstable against one.", "The hull is built from a list of measured and predicted phases of these elements, in the same method. Most of those were relaxed by a learned potential and then loosely by DFT, which in a few left the potential's cell as it was.", "In our tests the cohesive energies of 22 transition metals missed by 0.4 eV per atom on average, and a compound carries its elements' errors in proportion.", "The states at the Fermi level are averaged over about 0.1 eV.", "A label such as Y1 counts that element's sites, in the structure's order.", "The formation energy is relative to hcp Y (ferromagnetic in r²SCAN, unlike the real metal; the moments lower that metal by about 40 meV per Y atom), α-Ga and fcc Al."], "caution": "Some of these results are doubtful; see the notes after them.", "values": {"formation_energy_eV_per_atom": -0.698, "energy_above_hull_meV_per_atom": 14, "cohesive_energy_eV_per_atom": 4.2, "band_gap_eV": 0.0, "states_at_fermi_level_per_eV_per_atom": 0.47, "unenhanced_sommerfeld_coefficient_mJ_per_K2_per_mol_of_atoms": 1.12, "density_g_per_cm3": 5.26, "volume_Å3_per_atom": 21.74, "magnetic_order": "ferromagnetic", "kind_of_order_is_decided_in_this_method": true, "net_moment_μB_per_formula_unit": 0.69, "dimensions_of_bonding": 3, "is_polar": false, "nearest_neighbours_Å": {"Ga–Al": 2.58, "Ga–Ga": 2.61, "Y–Ga": 3.01}, "neighbours": {"Y1": "6 Ga (2 at 3.01, 2 at 3.13 and 2 at 3.14 Å), 4 Al (2 at 3.15, 1 at 3.20 and 1 at 3.39 Å) and 4 Y (1 at 3.68, 1 at 3.74 and 2 at 3.76 Å) [1 more Ga at 3.61 Å]", "Y2": "6 Ga (2 at 3.02, 1 at 3.08 and 3 at 3.16 Å), 2 Al at 3.27 Å and 6 Y (1 at 3.56, 1 at 3.74 and 4 at 3.76 Å)", "Ga1": "3 Al (2 at 2.58 and 1 at 2.73 Å), 1 Ga at 2.66 Å and 5 Y (1 at 3.08, 2 at 3.13 and 2 at 3.14 Å)", "Ga2": "1 Ga at 2.61 Å, 1 Al at 2.62 Å (Ga–Ga–Al 110°) and 7 Y (2 at 3.01, 2 at 3.02 and 3 at 3.16 Å)", "Al": "4 Ga (2 at 2.58, 1 at 2.62 and 1 at 2.73 Å) and 6 Y at 3.15 to 3.39 Å"}, "shortest_distances_of_other_pairs_Å": {"Al–Al": 3.56}, "lowest_mixture_of_other_formulas": [{"formula": "YGa", "space_group": "Cmcm", "share_of_atoms": 0.4, "formation_energy_eV_per_atom": -0.764, "structure_is_from": "the Materials Project"}, {"formula": "YAl2", "space_group": "Fd-3m", "share_of_atoms": 0.3, "formation_energy_eV_per_atom": -0.581, "structure_is_from": "the Materials Project"}, {"formula": "YGa2", "space_group": "P6/mmm", "share_of_atoms": 0.3, "formation_energy_eV_per_atom": -0.773, "structure_is_from": "the Materials Project"}], "energy_above_that_mixture_meV_per_atom": 14}, "structure": {"cell": {"a": 10.929, "b": 4.32, "c": 10.432, "beta": 118}, "sites": [["Y", "4i", 0.0054, 0, 0.1788], ["Y", "4i", 0.1839, 0, 0.602], ["Ga", "4i", 0.362, 0, 0.9349], ["Ga", "4i", 0.4781, 0, 0.6128], ["Al", "4i", 0.2839, 0, 0.1484]], "relaxed_in": "r²SCAN", "before_relaxation": {"source": "a calculated one from the Alexandria database", "space_group": "C2/m", "cell": {"a": 10.949, "b": 4.355, "c": 10.424, "beta": 117.57}, "sites": [["Y", "4i", 0.0044, 0, 0.1788], ["Y", "4i", 0.1841, 0, 0.6004], ["Ga", "4i", 0.3611, 0, 0.9364], ["Ga", "4i", 0.4733, 0, 0.6112], ["Al", "4i", 0.284, 0, 0.1557]]}}, "notes_on_the_results": {"notes": ["Another structure of this formula, one from Alexandria in space group P4/mbm, lies 11 meV per atom below the crystal. That structure has a formation energy of −0.710 eV per atom and 21.7 Å³ per atom, and is listed with 10 atoms in its primitive cell. On its own mesh of k-points, that structure's gap is zero in r²SCAN.", "DFT often gives a metal weak moments that the real one lacks, so this one's may not be real."]}, "run_times": {"relaxation_and_ground_state": ["The learned potential PET-MAD, first guess at the structure, which DFT may not use (10 atoms): 14 s on 4 vCPUs (AMD EPYC).", "r²SCAN single point, 2 runs (10 atoms): 11 s (192 k-points, light settings) and 14 s (48 k-points, spin-polarised) on 4 vCPUs (AMD EPYC).", "r²SCAN single point, 11 runs: from 10 s (10 atoms, 192 k-points, spin-polarised, light settings) to 29 s (10 atoms, 480 k-points, spin-polarised) on 16 vCPUs (AMD EPYC), summing to 2.8 min.", "r²SCAN relaxation, 2 runs (10 atoms, 200 k-points): 15 s (6 steps) and 25 s (spin-polarised, 5 steps) on 16 vCPUs (AMD EPYC).", "r²SCAN single point with band energies (10 atoms, 480 k-points, bands at 283 k-points, spin-polarised): 50 s on 16 vCPUs (AMD EPYC).", "Together these used 71 vCPU-minutes."]}}